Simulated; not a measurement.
{"material": "amorphous SiO₂/largely crystalline HfO₂ with an oxide layer of 75% Dy and 25% B", "family": "dipole layers between amorphous silica and largely crystalline hafnia", "design": {"dopant": "Dy", "codopant": "B", "share": 25}, "added_cations_1e14_per_cm2": {"B": 1.81, "Dy": 5.44}, "method": "Learned potentials made this structure. NEP89 quenched the two films, and PET-MAD relaxed them, and then, with every mass set to 25 u, melted the middle of the stack at 5000 K, held it at 3200 K for 4.5 ps, cooled it to 1400 K in 9 ps and then to 100 K, and relaxed it. r²SCAN in our DFT code at 500 eV (PAW, Γ point, dipole correction) then relaxed it for up to 12 steps, towards 0.12 eV/Å. Atoms tagged 0 stayed where the potentials put them, and those tagged 2 moved as one body. The undoped stacks' and crystalline oxides' values were calculated beforehand in our DFT code, with the same PAW files. A threshold shift is the vacuum step of a blank, which is the same stack with a layer of HfO₂, less this stack's. The learned potential is poor for open 4f shells, so it melted Y in place of Dy, and only the DFT relaxation tells the two apart. There Dy is trivalent, with its 4f electrons held in the core, so their levels are left out of the gap.", "check_against_measurements": "This method missed its check: for six elements, differences between mean shifts were 0.32 V off, where 0.25 was allowed and predicting no change gives 0.44. That supports a large change's direction, and not its size. The other quantities are unchecked. No measured shift was compared for B. Measured with Dy alone, in other stacks: about −0.25 V from a 1 nm cap, of which an unknown share reached the interface (Van Elshocht et al., Journal of Vacuum Science and Technology B 27, 209, 2009).", "limits": "There is no silicon channel, gate metal or fixed charge, and the layer was put at the interface by hand. The potentials have no explicit long-range electrostatics. PET-MAD's energies favour large dipoles more than r²SCAN's do, so it probably exaggerates differences between layers. The slab's free faces can set its gap. The melt's height is fixed by an assumed volume for each oxide, which the added thickness mostly repeats.", "note": "This is one small glass. Its step scatters from glass to glass by 0.6 to 1.2 V, depending on the layer, so only the mean of many is a prediction. A state's shares are as our DFT code divides it among the atoms, and another division would give other shares.", "caution": "Some of these results are doubtful; see the notes after them.", "zero_of_the_shifts": "The blank only adds HfO₂ to HfO₂, which should shift nothing, yet its vacuum step lies 0.26 ± 0.05 V from that of the stack with no layer, for an unknown cause. So the zero of these shifts is unsure by about that much, and those from the blank were mostly more negative than the measured ones. This layer's mean shift is negative from the blank and positive from the stack with no layer, so the calculation doesn't show which way it moves a threshold.", "threshold_shift_of_all_cells_V": {"mean": -0.259, "standard_error": 0.069, "cells": 128, "mean_from_the_stack_with_no_layer": 0.006}, "r2SCAN": {"vacuum_step_hafnia_less_silica_eV": -0.277, "slab_gap_eV": 3.81, "highest_filled_state_shares": {"O": 0.96, "Si": 0.0, "Hf": 0.04, "B": 0.0, "Dy": 0.0}, "lowest_empty_state_shares": {"O": 0.61, "Si": 0.15, "Hf": 0.01, "B": 0.0, "Dy": 0.22}, "threshold_shift_V": -0.674, "largest_force_left_eV_per_angstrom": 0.056, "dopants": {"B": {"effective_coordination_number": 3.0, "oxygen_bond_angstrom": 1.379, "share_of_its_oxygens_on_Si": 0.17, "share_of_its_oxygens_on_Hf": 0.67}, "Dy": {"effective_coordination_number": 4.37, "oxygen_bond_angstrom": 2.198, "share_of_its_oxygens_on_Si": 0.75, "share_of_its_oxygens_on_Hf": 0.42}}, "Si_O_Si_bridges": 39, "oxygens_on_one_Si": 18, "O_O_bonds": 0}, "structure_from_the_learned_potentials": {"cell_angstrom": [10.5, 10.5, 29.0], "elements": "O O O O Si O O Si O O O Si O O Si O O Si O O O O O O O O O O Si O Si O Si O O Si O Si O O O O Si O Si O O Si O O Si Si Si O O Si O O O O O Si Si O Si Si O Si Si Si O O O O O O O O O O Hf Hf Hf Hf Hf O Hf O O Hf Hf O O O O O O O O Hf O O O Hf Hf O Hf O O Hf Hf O Hf O O Hf O O O O O O Hf O O Hf Hf Hf O O Hf Hf Hf O Hf O O O O O O O O O B Dy Dy O O Dy O Dy Dy O O O O O Dy O O O B O", "tags": "01000010101100001000110010110110011101110110101010101000111111100011011021212121222121112212122222112212122111122221211112211211211122221111122111111111111111111111", "positions_angstrom": [[1.927, 1.31, 7.637], [0.036, 5.548, 14.106], [3.949, 4.829, 5.865], [0.362, 1.265, 5.516], [1.901, 1.433, 6.004], [4.692, 8.739, 5.381], [7.719, 7.59, 11.132], [2.369, 4.428, 5.995], [1.488, 1.3, 12.426], [0.579, 6.617, 7.439], [2.306, 7.116, 9.914], [7.475, 6.023, 11.459], [9.398, 4.539, 7.216], [5.057, 4.369, 8.066], [8.849, 8.543, 6.061], [2.846, 0.21, 5.489], [9.223, 0.701, 13.978], [0.757, 1.27, 8.753], [10.086, 7.746, 5.34], [2.122, 8.178, 5.86], [6.754, 1.6, 13.428], [8.86, 5.276, 11.94], [7.41, 8.107, 5.428], [7.438, 3.297, 8.442], [5.404, 3.241, 10.398], [5.612, 6.641, 6.675], [4.788, 7.791, 9.374], [3.875, 8.028, 11.871], [5.364, 5.053, 6.635], [0.392, 3.62, 12.268], [4.194, 4.063, 11.33], [6.166, 9.104, 7.499], [8.04, 3.655, 6.964], [2.789, 3.31, 11.053], [0.323, 5.203, 9.561], [9.771, 8.98, 8.92], [9.86, 1.13, 7.948], [2.514, 8.076, 15.231], [4.584, 3.935, 12.857], [0.758, 2.2, 10.022], [2.357, 2.89, 5.442], [8.607, 9.668, 9.843], [7.727, 2.473, 17.004], [6.804, 4.389, 6.154], [1.395, 2.589, 11.492], [1.598, 4.3, 7.451], [4.329, 0.861, 12.687], [5.981, 8.136, 6.192], [9.76, 8.907, 12.221], [1.528, 5.65, 5.241], [8.45, 9.015, 11.33], [9.491, 1.085, 6.361], [6.229, 4.114, 9.223], [8.904, 10.156, 5.909], [3.611, 9.394, 7.687], [0.962, 7.053, 5.922], [6.464, 5.969, 12.673], [0.6, 10.028, 9.073], [10.25, 7.705, 9.788], [0.728, 6.32, 11.845], [6.956, 5.305, 10.055], [7.733, 0.317, 13.654], [3.837, 7.158, 10.523], [8.875, 8.168, 7.635], [4.966, 9.235, 8.578], [0.256, 5.11, 7.954], [4.191, 5.571, 10.769], [10.344, 5.111, 12.569], [3.306, 9.262, 6.088], [0.821, 6.619, 10.24], [5.132, 10.388, 9.687], [8.444, 2.309, 6.141], [2.488, 6.621, 23.697], [2.479, 5.522, 20.102], [2.484, 1.372, 23.7], [9.147, 2.787, 19.672], [5.986, 9.061, 23.756], [7.566, 1.361, 18.176], [4.233, 1.411, 21.746], [8.783, 7.994, 15.243], [9.487, 5.25, 22.226], [4.236, 2.664, 23.33], [0.737, 7.913, 23.328], [1.824, 5.082, 15.82], [7.735, 7.914, 23.328], [5.437, 9.948, 18.138], [9.906, 7.679, 17.26], [8.563, 6.303, 17.836], [7.735, 1.414, 21.745], [0.736, 2.663, 23.329], [9.602, 4.447, 18.295], [2.487, 9.062, 23.759], [5.089, 4.607, 15.381], [0.738, 4.135, 21.94], [0.732, 1.412, 21.744], [2.487, 3.813, 23.758], [9.485, 6.618, 23.698], [7.733, 6.663, 21.743], [3.52, 7.652, 18.478], [0.376, 1.595, 19.604], [5.984, 6.62, 23.698], [9.486, 3.809, 23.751], [2.707, 9.837, 20.059], [2.489, 10.5, 22.231], [7.633, 9.982, 19.078], [5.986, 1.371, 23.7], [5.986, 5.25, 22.227], [1.878, 3.392, 14.987], [9.214, 5.385, 20.039], [7.366, 6.29, 19.479], [4.072, 0.734, 19.243], [7.736, 9.387, 21.94], [5.986, 0.0, 22.23], [9.487, 9.058, 23.751], [5.987, 3.812, 23.755], [7.149, 2.669, 19.959], [4.234, 6.661, 21.741], [9.378, 0.108, 20.092], [5.81, 6.133, 17.933], [6.769, 8.162, 19.391], [2.456, 2.006, 19.877], [4.236, 4.134, 21.94], [4.236, 7.912, 23.328], [6.354, 2.545, 16.162], [1.061, 7.873, 15.96], [7.737, 2.664, 23.328], [2.193, 7.768, 19.846], [5.373, 4.305, 17.315], [4.236, 9.385, 21.941], [3.889, 8.522, 15.887], [2.788, 3.843, 19.127], [5.145, 8.12, 17.501], [9.488, 10.5, 22.228], [0.74, 9.386, 21.941], [2.487, 5.249, 22.228], [7.736, 4.136, 21.939], [6.29, 4.682, 20.152], [7.455, 3.831, 18.011], [4.753, 2.911, 18.782], [7.137, 9.677, 14.665], [0.858, 3.473, 18.633], [9.486, 1.368, 23.701], [0.735, 6.661, 21.743], [0.589, 7.86, 18.83], [7.469, 8.441, 15.218], [2.806, 9.98, 12.272], [5.116, 6.374, 14.19], [2.855, 6.499, 14.746], [3.184, 0.869, 17.458], [5.879, 1.055, 11.29], [6.413, 7.666, 15.656], [4.958, 2.464, 14.375], [10.464, 7.823, 13.858], [6.097, 0.776, 20.145], [0.838, 0.684, 17.945], [2.012, 8.844, 13.882], [0.293, 5.51, 17.003], [8.704, 9.188, 17.666], [0.307, 1.879, 14.794], [3.239, 4.617, 17.3], [1.602, 0.526, 15.715], [9.213, 2.756, 16.459], [1.891, 0.677, 17.036], [7.474, 10.124, 12.101]]}, "structure_after_r2SCAN": {"cell_angstrom": [10.5, 10.5, 29.0], "elements": "O O O O Si O O Si O O O Si O O Si O O Si O O O O O O O O O O Si O Si O Si O O Si O Si O O O O Si O Si O O Si O O Si Si Si O O Si O O O O O Si Si O Si Si O Si Si Si O O O O O O O O O O Hf Hf Hf Hf Hf O Hf O O Hf Hf O O O O O O O O Hf O O O Hf Hf O Hf O O Hf Hf O Hf O O Hf O O O O O O Hf O O Hf Hf Hf O O Hf Hf Hf O Hf O O O O O O O O O B Dy Dy O O Dy O Dy Dy O O O O O Dy O O O B O", "tags": "01000010101100001000110010110110011101110110101010101000111111100011011021212121222121112212122222112212122111122221211112211211211122221111122111111111111111111111", "positions_angstrom": [[1.927, 1.31, 7.637], [-0.046, 5.447, 14.066], [3.949, 4.829, 5.865], [0.362, 1.265, 5.516], [1.901, 1.433, 6.004], [4.692, 8.739, 5.381], [7.632, 7.574, 10.98], [2.369, 4.428, 5.995], [1.342, 1.283, 12.412], [0.579, 6.617, 7.439], [2.271, 7.001, 9.826], [7.37, 6.05, 11.445], [9.398, 4.539, 7.216], [5.057, 4.369, 8.066], [8.849, 8.543, 6.061], [2.846, 0.21, 5.489], [9.076, 0.595, 13.888], [0.757, 1.27, 8.753], [10.086, 7.746, 5.34], [2.122, 8.178, 5.86], [6.57, 1.423, 13.45], [8.756, 5.324, 11.95], [7.41, 8.107, 5.428], [7.438, 3.297, 8.442], [5.313, 3.2, 10.335], [5.612, 6.641, 6.675], [4.764, 7.77, 9.335], [3.712, 8.113, 11.739], [5.364, 5.053, 6.635], [0.235, 3.593, 12.155], [4.162, 4.052, 11.315], [6.166, 9.104, 7.499], [8.04, 3.655, 6.964], [2.715, 3.345, 11.131], [0.262, 5.178, 9.553], [9.77, 8.983, 8.926], [9.86, 1.13, 7.948], [2.447, 7.777, 15.115], [4.669, 3.816, 12.793], [0.773, 2.21, 9.997], [2.357, 2.89, 5.442], [8.599, 9.681, 9.818], [7.508, 2.223, 16.904], [6.804, 4.389, 6.154], [1.322, 2.586, 11.499], [1.598, 4.3, 7.451], [4.146, 0.808, 12.634], [5.981, 8.136, 6.192], [9.639, 8.844, 12.191], [1.528, 5.65, 5.241], [8.354, 8.985, 11.271], [9.491, 1.085, 6.361], [6.202, 4.075, 9.22], [8.904, 10.156, 5.909], [3.611, 9.394, 7.687], [0.962, 7.053, 5.922], [6.364, 6.081, 12.662], [0.601, 10.032, 9.075], [10.254, 7.708, 9.783], [0.658, 6.287, 11.828], [6.884, 5.253, 10.081], [7.59, 0.168, 13.611], [3.779, 7.152, 10.467], [8.875, 8.168, 7.635], [4.966, 9.235, 8.578], [0.256, 5.11, 7.954], [4.157, 5.579, 10.808], [10.242, 5.072, 12.52], [3.306, 9.262, 6.088], [0.784, 6.584, 10.224], [5.134, 10.4, 9.655], [8.444, 2.309, 6.141], [2.26, 6.319, 23.558], [2.274, 5.242, 19.957], [2.255, 1.07, 23.561], [8.954, 2.495, 19.556], [5.757, 8.759, 23.617], [7.392, 1.082, 18.042], [4.004, 1.109, 21.607], [8.739, 7.828, 15.178], [9.258, 4.948, 22.087], [4.008, 2.363, 23.191], [0.509, 7.611, 23.188], [1.651, 4.919, 15.676], [7.506, 7.612, 23.188], [5.273, 9.716, 18.01], [9.769, 7.372, 17.159], [8.393, 6.032, 17.728], [7.507, 1.112, 21.606], [0.508, 2.361, 23.189], [9.401, 4.164, 18.158], [2.258, 8.76, 23.62], [4.948, 4.414, 15.337], [0.509, 3.833, 21.8], [0.503, 1.111, 21.605], [2.258, 3.511, 23.618], [9.256, 6.316, 23.559], [7.505, 6.362, 21.604], [3.359, 7.412, 18.34], [0.173, 1.289, 19.461], [5.756, 6.318, 23.559], [9.258, 3.507, 23.612], [2.491, 9.574, 19.929], [2.26, 10.198, 22.092], [7.444, 9.708, 18.94], [5.757, 1.07, 23.561], [5.757, 4.948, 22.088], [1.725, 3.228, 14.847], [9.0, 5.078, 19.918], [7.182, 6.003, 19.365], [3.871, 0.487, 19.136], [7.507, 9.085, 21.801], [5.758, -0.302, 22.091], [9.258, 8.756, 23.612], [5.758, 3.51, 23.615], [6.975, 2.388, 19.867], [4.005, 6.36, 21.602], [9.172, -0.176, 19.956], [5.645, 5.858, 17.827], [6.552, 7.882, 19.234], [2.227, 1.723, 19.745], [4.007, 3.833, 21.801], [4.007, 7.61, 23.189], [6.122, 2.293, 16.092], [1.03, 7.535, 15.895], [7.508, 2.363, 23.189], [2.054, 7.48, 19.728], [5.162, 4.042, 17.26], [4.008, 9.083, 21.802], [3.883, 8.128, 15.711], [2.542, 3.563, 18.982], [5.049, 7.865, 17.458], [9.259, 10.198, 22.089], [0.511, 9.084, 21.802], [2.258, 4.948, 22.088], [7.507, 3.834, 21.8], [6.082, 4.392, 20.01], [7.245, 3.56, 17.919], [4.497, 2.625, 18.663], [7.07, 9.482, 14.603], [0.638, 3.168, 18.481], [9.258, 1.066, 23.561], [0.506, 6.359, 21.604], [0.446, 7.557, 18.72], [7.426, 8.273, 15.195], [2.606, 9.935, 12.295], [5.062, 6.259, 14.291], [2.76, 6.237, 14.537], [2.989, 0.562, 17.34], [5.752, 1.052, 11.311], [6.407, 7.495, 15.688], [4.741, 2.323, 14.33], [10.384, 7.722, 13.786], [5.886, 0.518, 20.014], [0.617, 0.438, 17.748], [1.924, 8.659, 13.853], [0.109, 5.23, 16.888], [8.548, 8.878, 17.586], [0.12, 1.721, 14.808], [3.03, 4.374, 17.18], [1.454, 0.306, 15.548], [8.992, 2.558, 16.362], [1.708, 0.408, 16.888], [7.336, 10.049, 12.037]]}, "notes_on_the_results": {"known_limit": "Where our DFT code holds a lanthanide's 4f shell in the core, it uses pslibrary's PAW files with an added f projector. That projector was set by agreement with VASP, so a repeat in VASP isn't wholly independent. "}, "run_times": ["melt and quench of 2 cells with the learned potential PET-MAD, 64 runs (164 atoms): 3,274 to 5,510 s each on 4 vCPUs (AMD EPYC).", "r²SCAN relaxation in our DFT code, 128 runs (164 atoms): 138 to 979 s each on 16 vCPUs (AMD EPYC, Intel Xeon).", "HSE06 single point in our DFT code, 4 runs (164 atoms): 504 to 807 s each on 16 vCPUs (AMD EPYC)."]}